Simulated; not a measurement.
{"formula": "NiPtAu", "space_group": "I4mm", "property": "Mössbauer parameters", "of": {"nucleus": "197Au"}, "method": {"name": "r²SCAN", "program": "dft", "known_error": "Those of linear gold(I) were 11 to 38% too small, and those of square-planar gold(III) up to 1.9 mm/s off, most of all where the measured one is near zero. These runs use the DFT code's usual PAW data, as the ground state did."}, "notes": ["The hyperfine field rests on the calculated magnetic order, leaves out its orbital and dipolar parts, which can be as large, and isn't given as a value. It has hardly been tested at this nucleus, and may be several times off.", "Spin–orbit coupling is left out, which can move the gradients at and beside Pt and Au. In our tests it moved some heavy elements' by next to nothing, and Bi's in Bi₂Se₃ by over half.", "The gradients are those of the magnetic state, whose order, uneven filling of the orbitals or slight distortion can give a site a gradient or an asymmetry that the structure's symmetry forbids.", "The remaining notes are on the crystal's structure and ground state.", "r²SCAN can give a metal moments that are too large, or that the real one lacks, and can choose the wrong order."], "caution": "The crystal's structure or ground state is in some doubt; see the notes after the results.", "values": {"sites": {"Au": {"isomer_shift_mm_per_s": null, "quadrupole_splitting_mm_per_s": 0.11, "Vzz_1e21_V_per_m2": 0.99, "asymmetry": 0, "Vzz_axis": "along c", "contact_hyperfine_field_T": null}}}, "structure": {"cell": {"a": 2.794, "c": 11.19}, "sites": [["Ni", "2a", 0, 0, 0], ["Pt", "2a", 0, 0, 0.3535], ["Au", "2a", 0, 0, 0.6626]], "relaxed_in": "r²SCAN", "starting_structure": "a calculated one from the Alexandria database"}, "ground_state": {"method": "r²SCAN", "program": "dft", "energy_above_hull_meV_per_atom": 87, "magnetic_order": "antiferromagnetic", "kind_of_order_is_decided_in_this_method": false}, "notes_on_the_results": {"notes": ["The parameters are for atoms at rest. Velocities are for the γ ray of 77.3 keV. The splitting has the sign of eQVzz, for the ground level's tabulated quadrupole moment Q of +547 mb (Stone, IAEA, INDC(NDS)-0833, 2021).", "At Au the isomer shift comes out as +0.79 mm/s.", "At Au the calculation gives a contact hyperfine field of size 39.5 T.", "By Löwdin's projections in the DFT code, Au's d orbitals hold 9.71 electrons, and dxy + dx²−y² − (dxz + dyz)/2 − dz² is +0.01, with z along the axis of Vzz. These counts move charge from anions to cations, so they compare only between sites with like neighbours, and to about 0.03 electron. A positive imbalance makes Vzz more positive, but uneven p orbitals, which aren't counted, often outweigh it.", "The isomer shift is against a source in Pt, from the density at the nucleus by a straight line that is fitted to the measured shifts of 12 sites. It misses those by nearly a fifth of their range, so the shift isn't given as a value.", "The remaining notes are on the crystal's structure and ground state.", "The magnetic order is undecided, since the lowest states are too close to rank with confidence."]}, "run_times": {"this_property": ["r²SCAN single point with electric field gradients (6 atoms, 4,410 k-points, spin-polarised): 47 s on 16 vCPUs (Intel Xeon).", "r²SCAN single point with electric field gradients on a coarser k-mesh as a check (6 atoms, 2,048 k-points, spin-polarised): 1.7 min on 4 vCPUs (Intel Xeon).", "r²SCAN single point (6 atoms, 2,304 k-points, spin-polarised): 45 s on 16 vCPUs (Intel Xeon).", "Together these used 31 vCPU-minutes."]}}